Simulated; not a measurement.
{"formula": "Rb2TlTcI8", "space_group": "P2/m", "property": "Bader charges", "method": {"name": "r²SCAN+rVV10, with Bader's analysis of the density", "program": "our DFT code", "known_error": "In our tests on over 100 crystals, our DFT code's and VASP's mean charges of an element differed by 0.01 e in the median, and by about 0.3 e at most, in perchlorates, where our DFT code's match a calculation with all the electrons."}, "notes": ["Sites are numbered by element in the order of the structure's list, and are given only where an element's atoms differ by 0.05 e or more.", "A Bader charge is not an oxidation state: in a salt it's usually smaller, and in an alloy it also counts how the atoms share the space.", "Our own script averages the atoms' charges, and gives any maximum of the density on a bond between two like atoms of a non-metal or metalloid to those atoms.", "The values leave out spin–orbit coupling.", "The remaining notes are on the crystal's structure and ground state.", "The ground state's band edges weren't searched for again with spin–orbit coupling, so its gap with that may be too wide. The ground state's two gaps alone don't show whether spin–orbit coupling has inverted the bands.", "Without a U, the gap in r²SCAN+rVV10 of a compound with moments on an open d shell can be several times too narrow.", "r²SCAN+rVV10 can choose the wrong magnetic order, or give one to a crystal that really has none."], "caution": "The crystal's structure or ground state is in some doubt; see the notes after the results.", "values": {"mean_charges_e": {"Rb": 0.82, "Tl": 0.71, "Tc": 0.98, "I": -0.42}, "charges_of_unlike_sites_e": {"I1": -0.57, "I2": -0.45, "I3": -0.32}, "mean_basin_volumes_Å3": {"Rb": 30.1, "Tl": 26.8, "Tc": 16.1, "I": 47.9}}, "structure": {"cell": {"a": 6.51, "b": 8.902, "c": 8.774, "beta": 94.07}, "sites": [["Rb", "2i", 0, 0.241, 0], ["Tl", "1c", 0, 0, 0.5], ["Tc", "1f", 0, 0.5, 0.5], ["I", "2m", 0.3185, 0, 0.7858], ["I", "2n", 0.2631, 0.5, 0.7595], ["I", "4o", 0.2364, 0.283, 0.3789]], "relaxed_in": "r²SCAN+rVV10", "starting_structure": "a calculated one from the Alexandria database"}, "ground_state": {"method": "r²SCAN+rVV10", "program": "our DFT code", "energy_above_hull_meV_per_atom": 107, "magnetic_order": "antiferromagnetic"}, "notes_on_the_results": {"notes": ["The basins leave out 4% of the cell, where the density is under 0.001 electrons per bohr³.", "The remaining notes are on the crystal's structure and ground state.", "The crystal's relaxation moved far from the starting structure."]}, "run_times": {"this_property": ["Our DFT code, r²SCAN+rVV10 single point with Bader charges (24 atoms, 48 k-points, spin-polarised): 2.5 min on 16 vCPUs (Intel Xeon)."]}}